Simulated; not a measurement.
{"step": "CH3NH2* → CH3NH* + H*", "face": "CoSi₂(111)", "about": "Part of a network of reactions for the thermal atomic layer deposition of CoSi2 on itself. The slab was cut from the crystal at rev-vdW-DF2's lattice (a = 5.349 Å), and is 10.7 Å thick, with its lowest 50% of atoms held and Si outermost. In rev-vdW-DF2 it had the lowest surface energy of 18 endings of 9 low-index faces that aren't polar, each in its smallest cell, at chemical potentials midway between those of the film's equilibria with its two neighbouring solids. In rev-vdW-DF2's tests of this slab with Cl, CO and an adatom, a finer k-mesh than the energies' moved an energy of adsorption by up to 0.02 eV (1.6%), a wider cell (where the site was the same) by 0.01 eV (1.2%), and more held layers by 0.09 eV (7.5%), where the percentages are of those energies' mean size.", "method": "Plane-wave PAW DFT in our DFT code. rev-vdW-DF2 made the structures and vibrations, from starts that learned potentials proposed, and r²SCAN+rVV10, optB88-vdW and RPBE are single points on those structures. optB88-vdW is close kin to rev-vdW-DF2, so their agreement shows little, and RPBE has no dispersion, so it binds large fragments too weakly. A star marks what is adsorbed. Each fragment is alone in its cell on a clean face, where a film that grows is crowded and rough. Energies are electronic, with no zero-point energy unless they say so. The slab is Co36Si72, with its lowest 54 atoms held, in a cell of 1.12 nm² by 27.5 Å, with a dipole correction. Its k-mesh is 2×2 shifted for structures and 3×3 shifted for energies, which are extrapolated from a Gaussian smearing of 0.2 eV. Each energy had a search for lower electronic states. rev-vdW-DF2's also tested for a magnet, and the other methods have spin only where it found one. Wavenumbers are with the slab held still, so by the reduced mass the stretch of a bond to one of its atoms is too low, by up to about half where that atom is much the lighter. Reactants and products are each at their lowest found, and apart, from runs that aren't among those timed here. Free molecules and solids were relaxed in rev-vdW-DF2 too, in cells and meshes of their own, and each method has one cutoff for them and the slab. Atoms count as bonded within 1.22 times the sum of their covalent radii plus 0.1 Å, and hollows of different stacking aren't told apart.", "search": "The learned potential PET-MAD began 18 scans and 40 guesses with the bonds half made, and refined the lowest, which it also tried at 24 other places. Another learned potential climbed from 32 copies of the lowest tops. DFT tried 2 of the lowest paths, and a lower one may exist. Moves between sites and conformers are taken to be faster than the step. One calculator jumped between all these structures, which is the likely cause of any warning on its trajectory's energy.", "known_errors": ["Against 15 barriers of small molecules on Ru, Rh, Ir and NiAl, derived from measurements (three are those of functionals that match molecular beams, one of them RPBE), the mean absolute error was 0.41 eV (46% of the mean size) in rev-vdW-DF2, 0.50 (55%) in r²SCAN+rVV10, 0.35 (39%) in optB88-vdW and 0.16 (18%) in RPBE. On average rev-vdW-DF2 put the 7 from the gas 0.56 eV (77%) too low, the 5 splittings on the surface 0.29 eV (31%) too low and the 3 recombinations 0.28 eV (22%) too high. In rev-vdW-DF2, 29 differences between them of over 0.2 eV (0.87 on average) were 58% off, and 86% had the right sign. So rev-vdW-DF2 missed our pass mark (0.2 eV and 25%, with differences under 50% off and 85% right in sign). RPBE met it. Trends between faces are barely tested. No measured case had a halogen, a precursor or a large ligand, or was on Mo or a silicide.", "A random 162 steps were searched again on PET-MAD alone, about three times as hard and from another seed. In rev-vdW-DF2 its top was over 0.1 eV lower (about 14% of a typical barrier) in 24, and that much higher in 11. Only 10 of the lower ones were converged saddles that lead to the products, and those were at most 0.5 eV lower.", "As a test of the program alone, VASP made r²SCAN+rVV10 single points on the same structures for 1099 steps of smaller fragments without spin. Its barriers differed from our DFT code's by a mean 0.004 eV (0.6% of their mean size), and by at most 0.03."], "outcome": "The top is a saddle that was converged on DFT's forces, with a negative curvature along its mode. DFT relaxations from its two sides gave the structures before and after it. Those could stop at 0.05 eV/Å, so either may be a shelf and no true minimum.", "top_above_the_reactants_eV": {"rev-vdW-DF2": 0.92, "r²SCAN+rVV10": 0.99, "optB88-vdW": 0.96, "RPBE": 1.02, "range": "0.10 eV, 10% of their mean size (0.07 eV without RPBE)"}, "top_above_the_free_molecule_eV": {"rev-vdW-DF2": -0.24, "r²SCAN+rVV10": -0.39, "optB88-vdW": -0.19, "RPBE": 0.44, "range": "0.83 eV, 263% of their mean size (0.20 eV without RPBE)", "signs": "differ, but only by RPBE's"}, "reaction_energy_eV": {"rev-vdW-DF2": -0.25, "r²SCAN+rVV10": -0.38, "optB88-vdW": -0.22, "RPBE": -0.09, "range": "0.29 eV, 123% of their mean size (0.16 eV without RPBE)", "signs": "agree"}, "rates": {"about": "By transition-state theory, at kT/h over the highest in free energy of the top and the two sides, with no tunnelling, diffusion or count of equivalent paths. Where two fragments meet, a constant is per site, and is to be multiplied by both coverages. The adsorbate's atoms vibrate harmonically on a rigid slab, with imaginary modes and those under 50 cm⁻¹ raised to that, which understates the entropy of what is loosely bound.", "°C": [200, 300, 400], "forward": {"rev-vdW-DF2_zero_point_change_to_the_top_eV": -0.24, "rev-vdW-DF2_prefactor_over_the_top_at_300_°C_per_s": "3.2e+12", "log10_rate_constant_per_s": {"rev-vdW-DF2": [5.2, 6.5, 7.5], "r²SCAN+rVV10": [4.4, 5.9, 7.0], "optB88-vdW": [4.8, 6.2, 7.2], "RPBE": [4.2, 5.7, 6.8], "range": [1.0, 0.8, 0.7], "range_without_RPBE": [0.8, 0.6, 0.5]}}, "backward": {"rev-vdW-DF2_zero_point_change_to_the_top_eV": -0.1, "rev-vdW-DF2_prefactor_over_the_top_at_300_°C_per_s": "3.8e+13", "log10_rate_constant_per_s": {"rev-vdW-DF2": [2.1, 4.2, 5.6], "r²SCAN+rVV10": [0.0, 2.4, 4.1], "optB88-vdW": [2.0, 4.1, 5.6], "RPBE": [2.8, 4.7, 6.1], "range": [2.8, 2.3, 2.0], "range_without_RPBE": [2.1, 1.8, 1.5]}}, "from_the_gas": {"about": "Of an ideal gas that is trapped at every collision, and then either leaves or takes this step, on 15 sites a nm².", "collisions_per_site_and_s_at_10_Pa": [14000.0, 13000.0, 12000.0], "log10_chance_per_collision": {"rev-vdW-DF2": [-0.3, -0.7, -1.0], "r²SCAN+rVV10": [0.0, -0.1, -0.2], "optB88-vdW": [-0.6, -1.0, -1.3], "RPBE": [-7.2, -6.5, -6.0], "range": [7.2, 6.4, 5.8], "range_without_RPBE": [0.6, 0.9, 1.1]}}}, "in_rev-vdW-DF2": {"apart": {"CH3NH2*": "N to 1 Si", "CH3NH*": "N to 1 Co and 1 Si", "H*": "H to 1 Co and 1 Si"}, "along_the_path": {"before": {"eV_against_the_top_on_the_structures_mesh": -0.93, "parting_N5–H6_Å": 1.03, "bonded": "N to 1 Si"}, "top": {"eV_against_the_top_on_the_structures_mesh": 0.0, "parting_N5–H6_Å": 1.51, "bonded": "N to 1 Si; H to 1 Co"}, "after": {"eV_against_the_top_on_the_structures_mesh": -1.17, "parting_N5–H6_Å": 3.54, "bonded": "N to 1 Co and 1 Si; H to 1 Co and 1 Si"}}, "at_the_top": {"bonds_to_the_slab_Å": {"N5–Si(s)": [1.83], "H6–Co(s)": [1.73]}, "own_bonds_Å": {"C1–H2": 1.1, "C1–H3": 1.1, "C1–H4": 1.1, "C1–N5": 1.46, "N5–H7": 1.02}, "bader_charge_e": -0.45, "bader_charges_e": {"C1": 0.33, "H2": 0.02, "H3": 0.02, "H4": 0.02, "N5": -1.31, "H6": 0.09, "H7": 0.38}, "work_function_eV": {"clean": 5.15, "with_it": 4.46}, "d_band_centre_of_the_bonded_atoms_when_clean_eV": -1.26, "largest_move_of_a_slab_atom_Å": 0.05, "wavenumbers_cm-1": "1092i 86 93 152 232 238 487 565 850 988 1025 1040 1105 1290 1401 1430 1443 2917 2974 3012 3379", "structure_Å": "C1 0.00 0.00 2.66; H2 -0.17 0.97 2.17; H3 -0.58 -0.03 3.59; H4 1.07 -0.08 2.90; N5 -0.44 -1.06 1.76; H6 -1.64 -0.61 0.97; H7 -0.60 -1.97 2.22; Si(s) 0.11 -1.19 0.02; Co(s) -1.85 -0.06 -0.66"}}, "notes": ["No barrier was sought between the gas and its adsorbed state."], "run_times": ["a search for a fragment's poses with the learned potential PET-MAD (115 atoms): 315 s on 16 vCPUs (AMD EPYC).", "a search for a step's saddles with the learned potential PET-MAD (115 atoms): 1,669 s on 16 vCPUs (AMD EPYC).", "rev-vdW-DF2 search for a saddle and its ends in our DFT code, with the learned potential PET-MAD choosing the steps, 2 runs (115 atoms): 725 to 771 s each on 16 vCPUs (AMD EPYC).", "rev-vdW-DF2 relaxation of a slab in our DFT code (108 atoms): 32 s on 16 vCPUs (AMD EPYC).", "rev-vdW-DF2 single point on a slab in our DFT code, with a search for lower electronic states, 3 runs (108 to 115 atoms): 19 to 395 s each on 16 vCPUs (AMD EPYC).", "r²SCAN+rVV10 single point on a slab in our DFT code, with a search for lower electronic states, 2 runs (108 to 115 atoms): 115 to 253 s each on 16 vCPUs (AMD EPYC).", "optB88-vdW single point on a slab in our DFT code, with a search for lower electronic states, 2 runs (108 to 115 atoms): 45 to 74 s each on 16 vCPUs (AMD EPYC).", "RPBE single point on a slab in our DFT code, with a search for lower electronic states, 2 runs (108 to 115 atoms): 34 to 86 s each on 16 vCPUs (AMD EPYC).", "searches for saddles and their ends with a learned potential, and not DFT (115 atoms): 28 s on one shared H100.", "rev-vdW-DF2 force constants of an adsorbate by finite differences in our DFT code, 2 runs (115 atoms): 252 to 511 s each on 16 vCPUs (AMD EPYC)."]}